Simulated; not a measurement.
{"formula": "(NH4)2NaGaF6", "space_group": "Fm-3m", "property": "relaxed structure and formation energy", "method": {"name": "r²SCAN", "program": "dft", "known_error": "On oxides and halides in our tests, it missed measured formation enthalpies by 0.07 eV per atom and volumes by 1% on average. Its competing phases and elements may have used any of our builds. Put on one zero, their energies agreed within 0.13 meV per atom in nine of ten, but about one magnetic run in fifty ended in another state."}, "notes": ["The hull is built from a list of measured and predicted phases of these elements, in the same method. Most of those were relaxed by a learned potential and then loosely by DFT, which in a few left the potential's cell as it was.", "The formation energy leaves out zero-point energy, which matters with so much hydrogen, and in our tests those of compounds rich in N–H bonds lay 0.06 to 0.19 eV per atom below their measured enthalpies.", "Our list of phases has no other structure of this formula, so none was compared.", "The gap in r²SCAN is typically 20 to 30% too narrow, by our tests."], "caution": "Some of these results are doubtful; see the notes after them.", "structure": {"cell": {"a": 8.467}, "sites": [["Na", "4a", 0, 0, 0], ["Ga", "4b", 0.5, 0.5, 0.5], ["N", "8c", 0.25, 0.25, 0.25], ["H", "32f", 0.3195, 0.3195, 0.3195], ["F", "24e", 0.2762, 0, 0]], "relaxed_in": "r²SCAN", "before_relaxation": {"source": "a calculated one from the Materials Project", "space_group": "Fm-3m", "cell": {"a": 8.571}, "sites": [["Na", "4a", 0, 0, 0], ["Ga", "4b", 0.5, 0.5, 0.5], ["N", "8c", 0.25, 0.25, 0.25], ["H", "32f", 0.3193, 0.3193, 0.3193], ["F", "24e", 0.2753, 0, 0]]}}, "values": {"formation_energy_eV_per_atom": -1.634, "energy_above_hull_meV_per_atom": 0, "cohesive_energy_eV_per_atom": 3.71, "band_gap_eV": 6.97, "gap_is_direct": true, "least_direct_gap_eV": 6.97, "density_g_per_cm3": 2.66, "volume_Å3_per_atom": 8.43, "magnetic_order": "none", "dimensions_of_bonding": 3, "is_polar": false, "nearest_neighbours_Å": {"N–H": 1.02, "Ga–F": 1.9, "Na–F": 2.34}, "neighbours": {"Na": "6 F at 2.34 Å [NaF₆ octahedron]", "Ga": "6 F at 1.90 Å [GaF₆ octahedron]", "N": "4 H at 1.02 Å", "H": "1 N at 1.02 Å, facing 3 F at 2.19 Å (N–H···F 135°)", "F": "1 Ga at 1.90 Å and 1 Na at 2.34 Å"}, "lowest_mixture_of_other_formulas": [{"formula": "NH4F", "space_group": "P6_3mc", "share_of_atoms": 0.444, "formation_energy_eV_per_atom": -0.933, "structure_is_from": "the Materials Project"}, {"formula": "NH4GaF4", "space_group": "P4_2/mbc", "share_of_atoms": 0.37, "formation_energy_eV_per_atom": -1.76, "structure_is_by_analogy": true}, {"formula": "Na3GaF6", "space_group": "P2_1/c", "share_of_atoms": 0.185, "formation_energy_eV_per_atom": -3.024, "structure_is_by_analogy": true}], "energy_above_that_mixture_meV_per_atom": -7}, "notes_on_the_results": {"notes": ["A learned potential took the relaxation's first steps, and DFT finished it. Its relaxation looked for no distortion of lower symmetry, except any that an order of spins or orbitals brings. A separate calculation of its harmonic phonons, in the same method, gave an imaginary mode. That may mean that the crystal would distort at 0 K. These values are for the structure as given.", "Through its 6 F, Na shares corners with 6 Ga. Through its 6 F, Ga shares corners with 6 Na. That count leaves out N.", "The formation energy is relative to bcc Na, α-Ga, N₂ molecules, H₂ molecules and F₂ molecules.", "The relaxed crystal is itself among the listed phases, one from the Materials Project, and the Materials Project or the COD lists a sample in its space group.", "No moments survive from a start with parallel spins.", "The band gap is direct, at Γ."]}, "run_times": {"relaxation_and_ground_state": ["r²SCAN single point (18 atoms, 4×4×4 k-mesh, spin-polarised): 7 s on 4 vCPUs (AMD EPYC).", "r²SCAN relaxation (18 atoms, 4×4×4 k-mesh, 7 steps): 10 s on 4 vCPUs (AMD EPYC).", "r²SCAN relaxation (18 atoms, 7×7×7 k-mesh, 2 steps): 4 s on 16 vCPUs (AMD EPYC).", "r²SCAN single point with band energies, 2 runs (18 atoms, 4×4×4 k-mesh): 5 s (bands at 2 k-points) and 8 s (bands at 32 k-points) on 4 vCPUs (AMD EPYC).", "Together these used 3.1 vCPU-minutes."]}}